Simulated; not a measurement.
{"formula": "SrAgZn2Ge", "space_group": "Imm2", "property": "plasma frequency and Fermi velocity", "method": {"name": "r²SCAN", "program": "The DFT code and BoltzTraP2 26.3.1", "known_error": "In our tests on 28 metals, its plasma frequencies missed the measured ones by 13% in the median and were mostly too high, most of all in the magnets Fe and FeSn, at 1.7 and 2.6 times the measured."}, "notes": ["BoltzTraP2 interpolated the bands from 322 irreducible k-points. The sums over the Fermi surface are at 300 K, without spin–orbit coupling. The plasma frequency is Drude's, unscreened. All electrons are taken to have one mean free path λ, which isn't calculated. Correlations that make electrons heavier are left out."], "structure": {"cell": {"a": 4.339, "b": 4.464, "c": 10.68}, "sites": [["Sr", "2a", 0, 0, 0], ["Ag", "2b", 0, 0.5, 0.2546], ["Zn", "2a", 0, 0, 0.6185], ["Zn", "2b", 0, 0.5, 0.7524], ["Ge", "2a", 0, 0, 0.3847]], "relaxed_in": "r²SCAN", "starting_structure": "a calculated one from the Alexandria database"}, "values": {"plasma_frequency_eV": 5.31, "rms_fermi_velocity_1e5_m_per_s": 8.36, "resistivity_times_mean_free_path_1e-16_ohm_m2": 15.3, "lowest_plasma_frequency_eV": 4.63, "highest_plasma_frequency_eV": 6.42, "resistivity_times_mean_free_path_along_best_axis_1e-16_ohm_m2": 12.3, "resistivity_times_mean_free_path_along_worst_axis_1e-16_ohm_m2": 17.7}, "ground_state": {"method": "r²SCAN", "program": "dft", "energy_above_hull_meV_per_atom": 67, "magnetic_order": "none"}, "notes_on_the_results": {"notes": ["The plasma frequency is 6.42 eV along c, 4.68 along b and 4.63 along a, with a root mean square of 5.31. On their own k-mesh, these sums have 0.32 states per eV and atom at the Fermi level.", "The resistivity times λ is 12.3 × 10⁻¹⁶ Ω m² along c, 17.4 along a and 17.7 along b, with a harmonic mean of 15.3."]}, "run_times": {"this_property": ["r²SCAN single point with band energies, 3 runs (5 atoms, 480 k-points): from 23 s (bands at 152 k-points) to 31 s (bands at 320 k-points) on 4 vCPUs (AMD EPYC), summing to 81 s.", "BoltzTraP2, band interpolation and Boltzmann transport, 2 runs (5 atoms, 3 bands): 11 s (152 irreducible k-points) and 12 s (322 irreducible k-points) on 4 vCPUs (AMD EPYC).", "Together these used 6.9 vCPU-minutes."]}}